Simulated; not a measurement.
{"formula": "Ag2NiScF7", "space_group": "Imm2", "property": "Bader charges", "method": {"name": "r²SCAN+U (U = 2.4 eV on Ni), with Bader's analysis of the density", "program": "our DFT code", "known_error": "In our tests on over 100 crystals, our DFT code's and VASP's mean charges of an element differed by 0.01 e in the median, and by about 0.3 e at most, in perchlorates, where our DFT code's match a calculation with all the electrons."}, "notes": ["A Bader charge is not an oxidation state: in a salt it's usually smaller, and in an alloy it also counts how the atoms share the space.", "Our own script averages the atoms' charges, and gives any maximum of the density on a bond between two like atoms of a non-metal or metalloid to those atoms.", "The remaining notes are on the crystal's structure and ground state.", "In our tests on five chlorides and bromides, the gap in r²SCAN with a U was up to 1.5 eV too narrow. We have tested no fluoride, whose gap may be several eV too narrow.", "r²SCAN+U can choose the wrong magnetic order, or give one to a crystal that really has none."], "values": {"mean_charges_e": {"Ag": 0.81, "Ni": 1.51, "Sc": 2.25, "F": -0.77}, "mean_basin_volumes_Å3": {"Ag": 19.9, "Ni": 8.6, "Sc": 8.1, "F": 13.6}}, "structure": {"cell": {"a": 7.432, "b": 10.525, "c": 7.778}, "sites": [["Ag", "4c", 0.2421, 0, 0], ["Ag", "4d", 0, 0.2659, 0.2104], ["Ni", "4c", 0.2481, 0, 0.4618], ["Sc", "4d", 0, 0.2481, 0.7148], ["F", "2a", 0, 0, 0.3709], ["F", "2b", 0, 0.5, 0.0482], ["F", "4d", 0, 0.1545, 0.944], ["F", "4d", 0, 0.3487, 0.4907], ["F", "8e", 0.1978, 0.1325, 0.6392], ["F", "8e", 0.1999, 0.3666, 0.7847]], "relaxed_in": "r²SCAN+U (U = 2.4 eV on Ni)", "starting_structure": "a calculated one from the Materials Cloud three-dimensional crystals database, as copied in the data set Massive Atomic Diversity"}, "ground_state": {"method": "r²SCAN+U", "program": "our DFT code", "energy_above_hull_meV_per_atom": 14, "magnetic_order": "antiferromagnetic"}, "run_times": {"this_property": ["Our DFT code, r²SCAN+U single point with Bader charges (22 atoms, 5×5×5 k-mesh, spin-polarised): 79 s on 16 vCPUs (AMD EPYC)."]}}